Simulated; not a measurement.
{"material": "amorphous SiO₂/largely crystalline HfO₂ with an oxide layer of 75% Li and 25% Ba", "family": "dipole layers between amorphous silica and largely crystalline hafnia", "design": {"dopant": "Li", "codopant": "Ba", "share": 25}, "added_cations_1e14_per_cm2": {"Ba": 1.81, "Li": 5.44}, "method": "Learned potentials made this structure. NEP89 quenched the two films, and PET-MAD relaxed them, and then, with every mass set to 25 u, melted the middle of the stack at 5000 K, held it at 3200 K for 4.5 ps, cooled it to 1400 K in 9 ps and then to 100 K, and relaxed it. r²SCAN at 500 eV (PAW, Γ point, dipole correction) then relaxed it for up to 12 steps, towards 0.12 eV/Å. Atoms tagged 0 stayed where the potentials put them, and those tagged 2 moved as one body. The undoped stacks' and crystalline oxides' values were calculated beforehand in the DFT code, with the same PAW files. A threshold shift is the vacuum step of a blank, which is the same stack with a layer of HfO₂, less this stack's.", "check_against_measurements": "This method missed its check: for six elements, differences between mean shifts were 0.32 V off, where 0.25 was allowed and predicting no change gives 0.44. That supports a large change's direction, and not its size. The other quantities are unchecked. No measured shift was compared for Ba. No measured shift was compared for Li.", "limits": "There is no silicon channel, gate metal or fixed charge, and the layer was put at the interface by hand. The potentials have no explicit long-range electrostatics. PET-MAD's energies favour large dipoles more than r²SCAN's do, so it probably exaggerates differences between layers. The slab's free faces can set its gap. The melt's height is fixed by an assumed volume for each oxide, which the added thickness mostly repeats.", "note": "This is one small glass. Its step scatters from glass to glass by 0.6 to 1.2 V, depending on the layer, so only the mean of many is a prediction. A state's shares are as the DFT code divides it among the atoms, and another division would give other shares.", "zero_of_the_shifts": "The blank only adds HfO₂ to HfO₂, which should shift nothing, yet its vacuum step lies 0.26 ± 0.05 V from that of the stack with no layer, for an unknown cause. So the zero of these shifts is unsure by about that much, and those from the blank were mostly more negative than the measured ones.", "threshold_shift_of_all_cells_V": {"mean": -1.077, "standard_error": 0.077, "cells": 126, "mean_from_the_stack_with_no_layer": -0.805}, "r2SCAN": {"vacuum_step_hafnia_less_silica_eV": 0.561, "slab_gap_eV": 3.689, "highest_filled_state_shares": {"O": 0.95, "Si": 0.0, "Hf": 0.04, "Li": 0.0, "Ba": 0.0}, "lowest_empty_state_shares": {"O": 0.7, "Si": 0.25, "Hf": 0.0, "Li": 0.05, "Ba": 0.01}, "threshold_shift_V": -2.187, "largest_force_left_eV_per_angstrom": 0.094, "dopants": {"Ba": {"effective_coordination_number": 5.22, "oxygen_bond_angstrom": 2.69, "share_of_its_oxygens_on_Si": 0.75, "share_of_its_oxygens_on_Hf": 0.33}, "Li": {"effective_coordination_number": 2.81, "oxygen_bond_angstrom": 1.966, "share_of_its_oxygens_on_Si": 0.76, "share_of_its_oxygens_on_Hf": 0.35}}, "Si_O_Si_bridges": 42, "oxygens_on_one_Si": 12, "O_O_bonds": 0}, "structure_from_the_learned_potentials": {"cell_angstrom": [10.5, 10.5, 28.0], "elements": "O Si O O O O O O O O O O O Si Si Si O O Si Si O O O O Si Si O Si Si O Si O Si O O O O Si O Si Si O O O Si O O O O O Si O O O O O O O Si O Si O Si O O Si Si Si Si O O O O Hf O O O Hf O O O Hf O O Hf O O Hf Hf O O Hf O O O O Hf O O O O Hf Hf O Hf O Hf Hf O Hf O O O Hf O O Hf O O Hf O O O Hf Hf O Hf O O O O Hf Hf O O Hf O O O O O Hf O O Li Li Ba Ba O Li Li O O Li O Li O", "tags": "1001100011101111001100100000111001101100011111010110100111100001110011001211212221112211222111111221212222212112122211212211211122122112211122211111111111111", "positions_angstrom": [[9.261, 0.79, 11.306], [8.002, 7.991, 6.102], [7.133, 3.147, 7.473], [8.054, 6.467, 9.527], [9.8, 6.744, 12.262], [8.863, 3.274, 5.565], [6.727, 7.056, 5.716], [1.797, 2.548, 8.552], [9.061, 8.956, 9.907], [5.98, 5.741, 10.557], [5.016, 9.877, 10.77], [3.029, 1.208, 6.638], [0.512, 9.117, 11.504], [5.362, 0.332, 15.76], [9.559, 2.43, 11.548], [0.649, 7.489, 11.892], [7.755, 9.486, 5.44], [6.931, 1.698, 5.216], [4.976, 5.133, 11.667], [1.845, 7.228, 14.72], [6.109, 5.636, 7.848], [7.339, 0.576, 7.577], [0.156, 2.824, 10.45], [2.779, 5.827, 8.454], [5.842, 5.8, 6.261], [6.678, 1.872, 8.344], [9.803, 2.257, 8.021], [6.895, 0.259, 6.018], [4.62, 8.943, 9.557], [1.843, 7.619, 13.016], [7.565, 1.558, 14.283], [10.271, 7.116, 8.233], [10.006, 3.238, 6.703], [0.461, 7.877, 15.289], [5.473, 3.548, 11.599], [5.298, 10.439, 6.02], [3.468, 5.363, 11.007], [6.804, 2.693, 11.408], [10.113, 4.796, 7.148], [2.876, 5.554, 6.854], [8.895, 7.682, 8.892], [6.842, 1.838, 9.981], [4.964, 5.747, 13.111], [7.39, 7.727, 15.232], [10.088, 10.043, 10.57], [10.006, 2.905, 12.994], [8.03, 8.326, 7.687], [1.759, 5.638, 14.506], [1.516, 6.285, 6.269], [3.302, 7.856, 15.158], [0.037, 1.798, 14.141], [4.183, 9.732, 8.186], [7.001, 1.654, 12.661], [0.881, 2.665, 6.053], [4.234, 6.1, 6.13], [0.477, 0.355, 9.465], [1.274, 6.671, 10.595], [3.438, 7.892, 9.988], [2.745, 6.428, 9.968], [3.01, 3.944, 6.661], [10.464, 6.344, 6.81], [6.355, 4.455, 5.446], [4.367, 0.51, 7.224], [8.255, 3.456, 11.278], [0.39, 2.787, 15.36], [6.416, 6.456, 9.209], [2.219, 2.569, 6.972], [7.271, 3.165, 5.86], [0.439, 1.946, 9.128], [5.858, 7.949, 9.12], [9.401, 7.14, 5.803], [5.075, 1.674, 8.126], [0.229, 9.677, 18.876], [9.045, 9.827, 22.356], [5.471, 6.914, 17.093], [3.849, 9.651, 18.796], [5.545, 8.364, 20.962], [9.048, 5.527, 18.675], [2.045, 0.587, 20.776], [2.046, 3.112, 20.964], [7.295, 0.621, 22.731], [7.338, 8.056, 17.165], [2.133, 4.118, 17.084], [7.276, 6.925, 19.048], [7.294, 7.245, 21.252], [3.793, 5.872, 22.723], [4.124, 0.668, 14.887], [3.768, 2.976, 17.586], [2.045, 9.829, 22.357], [3.796, 8.679, 22.783], [9.043, 0.581, 20.773], [5.554, 0.247, 18.729], [7.209, 1.715, 19.052], [1.148, 0.891, 13.523], [9.037, 1.663, 17.211], [5.396, 9.485, 16.715], [7.363, 2.998, 17.316], [3.795, 0.621, 22.727], [2.045, 8.362, 20.965], [7.213, 9.636, 18.681], [5.546, 5.838, 20.771], [2.033, 5.541, 18.675], [3.795, 1.996, 21.256], [9.045, 3.107, 20.967], [5.545, 4.581, 22.352], [7.292, 3.431, 22.782], [3.793, 7.248, 21.254], [0.296, 2.881, 17.442], [7.294, 8.679, 22.779], [3.669, 8.136, 17.292], [3.903, 1.706, 19.145], [0.296, 3.428, 22.782], [9.058, 4.177, 17.041], [5.546, 9.83, 22.356], [9.046, 8.358, 20.964], [0.292, 5.869, 22.732], [8.996, 0.253, 18.611], [3.778, 6.959, 19.071], [9.048, 5.831, 20.771], [2.019, 0.239, 18.658], [2.039, 5.836, 20.773], [3.796, 3.431, 22.782], [0.306, 4.404, 18.857], [0.286, 8.203, 17.393], [0.294, 7.242, 21.257], [2.001, 6.855, 17.192], [5.549, 5.567, 18.627], [2.096, 1.665, 17.283], [0.296, 8.678, 22.784], [7.294, 5.872, 22.723], [5.487, 4.028, 17.134], [2.045, 4.58, 22.355], [7.294, 1.994, 21.257], [0.291, 6.957, 19.116], [3.786, 4.419, 18.987], [0.295, 1.993, 21.256], [5.545, 3.113, 20.962], [1.999, 9.372, 17.139], [5.525, 1.469, 16.995], [0.28, 1.678, 19.126], [5.548, 0.587, 20.775], [9.045, 4.579, 22.356], [0.293, 0.619, 22.728], [9.048, 9.379, 16.969], [3.02, 5.831, 13.096], [1.785, 4.059, 15.243], [3.095, 10.05, 12.965], [9.192, 5.776, 14.745], [9.082, 6.844, 17.165], [8.885, 5.582, 11.124], [8.671, 9.471, 15.065], [7.3, 4.42, 18.822], [6.768, 0.276, 14.902], [5.574, 6.914, 14.784], [9.092, 0.952, 14.31], [6.67, 0.016, 11.08], [7.36, 2.881, 15.136]]}, "structure_after_r2SCAN": {"cell_angstrom": [10.5, 10.5, 28.0], "elements": "O Si O O O O O O O O O O O Si Si Si O O Si Si O O O O Si Si O Si Si O Si O Si O O O O Si O Si Si O O O Si O O O O O Si O O O O O O O Si O Si O Si O O Si Si Si Si O O O O Hf O O O Hf O O O Hf O O Hf O O Hf Hf O O Hf O O O O Hf O O O O Hf Hf O Hf O Hf Hf O Hf O O O Hf O O Hf O O Hf O O O Hf Hf O Hf O O O O Hf Hf O O Hf O O O O O Hf O O Li Li Ba Ba O Li Li O O Li O Li O", "tags": "1001100011101111001100100000111001101100011111010110100111100001110011001211212221112211222111111221212222212112122211212211211122122112211122211111111111111", "positions_angstrom": [[9.213, 0.721, 11.255], [8.002, 7.991, 6.102], [7.133, 3.147, 7.473], [8.039, 6.462, 9.494], [9.655, 6.605, 12.148], [8.863, 3.274, 5.565], [6.727, 7.056, 5.716], [1.797, 2.548, 8.552], [9.045, 8.956, 9.882], [6.034, 5.651, 10.572], [4.968, 9.823, 10.786], [3.029, 1.208, 6.638], [0.478, 8.956, 11.456], [5.26, -0.173, 15.652], [9.494, 2.343, 11.547], [0.535, 7.311, 11.842], [7.755, 9.486, 5.44], [6.931, 1.698, 5.216], [4.964, 5.01, 11.618], [1.687, 6.783, 14.646], [6.109, 5.636, 7.848], [7.339, 0.576, 7.577], [0.087, 2.801, 10.461], [2.779, 5.827, 8.454], [5.842, 5.8, 6.261], [6.678, 1.872, 8.344], [9.803, 2.257, 8.021], [6.895, 0.259, 6.018], [4.571, 8.915, 9.56], [1.699, 7.329, 12.988], [7.442, 1.159, 14.2], [10.271, 7.116, 8.233], [10.006, 3.238, 6.703], [0.289, 7.369, 15.222], [5.402, 3.414, 11.52], [5.298, 10.439, 6.02], [3.485, 5.311, 10.935], [6.731, 2.54, 11.409], [10.113, 4.796, 7.148], [2.876, 5.554, 6.854], [8.895, 7.682, 8.892], [6.848, 1.772, 9.951], [4.915, 5.548, 13.085], [7.261, 7.235, 15.155], [10.102, 9.991, 10.584], [9.884, 2.72, 13.034], [8.03, 8.326, 7.687], [1.617, 5.204, 14.337], [1.516, 6.285, 6.269], [3.156, 7.358, 15.088], [-0.086, 1.446, 14.009], [4.183, 9.732, 8.186], [6.872, 1.407, 12.582], [0.881, 2.665, 6.053], [4.234, 6.1, 6.13], [0.507, 0.342, 9.502], [1.223, 6.547, 10.544], [3.364, 7.885, 9.991], [2.713, 6.396, 9.968], [3.01, 3.944, 6.661], [10.464, 6.344, 6.81], [6.355, 4.455, 5.446], [4.367, 0.51, 7.224], [8.163, 3.35, 11.348], [0.314, 2.273, 15.309], [6.403, 6.424, 9.229], [2.219, 2.569, 6.972], [7.271, 3.165, 5.86], [0.436, 1.934, 9.145], [5.796, 7.894, 9.145], [9.401, 7.14, 5.803], [5.075, 1.674, 8.126], [0.069, 9.076, 18.806], [8.883, 9.18, 22.273], [5.324, 6.365, 17.009], [3.716, 9.04, 18.693], [5.382, 7.717, 20.879], [8.903, 4.931, 18.594], [1.883, -0.06, 20.693], [1.883, 2.465, 20.881], [7.133, -0.026, 22.648], [7.2, 7.475, 17.113], [2.0, 3.565, 16.997], [7.12, 6.311, 18.959], [7.132, 6.598, 21.169], [3.631, 5.224, 22.64], [4.043, 0.257, 14.778], [3.613, 2.407, 17.516], [1.883, 9.182, 22.274], [3.634, 8.032, 22.7], [8.881, -0.066, 20.69], [5.401, -0.343, 18.643], [7.066, 1.101, 18.975], [0.997, 0.656, 13.2], [8.882, 1.089, 17.116], [5.243, 8.953, 16.551], [7.217, 2.43, 17.269], [3.633, -0.026, 22.644], [1.883, 7.715, 20.882], [7.044, 9.029, 18.587], [5.383, 5.191, 20.688], [1.88, 4.956, 18.587], [3.632, 1.349, 21.174], [8.882, 2.46, 20.884], [5.383, 3.934, 22.27], [7.13, 2.784, 22.699], [3.631, 6.6, 21.171], [0.146, 2.299, 17.377], [7.132, 8.032, 22.696], [3.518, 7.56, 17.21], [3.751, 1.087, 19.047], [0.134, 2.781, 22.699], [8.917, 3.61, 16.967], [5.384, 9.183, 22.273], [8.884, 7.711, 20.881], [0.13, 5.222, 22.649], [8.84, -0.329, 18.527], [3.617, 6.341, 18.972], [8.886, 5.184, 20.688], [1.868, -0.349, 18.576], [1.877, 5.188, 20.69], [3.633, 2.784, 22.699], [0.164, 3.797, 18.786], [0.127, 7.634, 17.334], [0.132, 6.595, 21.174], [1.84, 6.286, 17.091], [5.386, 4.979, 18.544], [1.942, 1.092, 17.215], [0.133, 8.031, 22.701], [7.132, 5.225, 22.64], [5.326, 3.468, 17.063], [1.882, 3.932, 22.272], [7.132, 1.347, 21.174], [0.136, 6.342, 19.024], [3.626, 3.809, 18.929], [0.133, 1.346, 21.173], [5.382, 2.466, 20.879], [1.839, 8.802, 17.065], [5.437, 0.912, 16.916], [0.112, 1.058, 19.032], [5.385, -0.06, 20.692], [8.883, 3.932, 22.273], [0.13, -0.028, 22.645], [8.89, 8.82, 16.888], [2.973, 5.508, 13.068], [1.652, 3.635, 15.178], [2.98, 9.729, 12.872], [9.063, 5.289, 14.668], [8.928, 6.271, 17.084], [8.644, 5.49, 11.104], [8.398, 8.945, 15.007], [7.147, 3.82, 18.758], [6.666, -0.171, 14.757], [5.441, 6.519, 14.768], [8.975, 0.588, 14.129], [6.633, -0.137, 11.21], [7.208, 2.443, 15.089]]}, "run_times": ["melt and quench of 2 cells with the learned potential PET-MAD, 64 runs (157 atoms): 1,957 to 4,808 s each on 4 vCPUs (AMD EPYC, Intel Xeon).", "r²SCAN relaxation, 126 runs (157 atoms): 85 to 944 s each on 16 vCPUs (AMD EPYC, Intel Xeon).", "HSE06 single point, 4 runs (157 atoms): 383 to 562 s each on 16 vCPUs (AMD EPYC)."]}